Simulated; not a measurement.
{"formula": "PbSe", "space_group": "Fm-3m", "property": "vacancy", "of": {"defect": "Se vacancy", "charge": 0}, "method": {"name": "r²SCAN+rVV10 supercell, relaxed in a fixed cell", "program": "dft", "known_error": "In 25 pure metals the vacancy's energy was 0.3 eV from the measured one on average and up to 1.1 eV off, and five vacancies other than O's in compounds with a gap were 0.2 to 1.1 eV too low; no alloy or metallic compound was checked, and of magnetic compounds only two oxides, whose O vacancies were 0.3 and 0.9 eV too high."}, "notes": ["It is in a supercell of 64 atoms that repeats every 12.3 Å.", "In the compound the chemical potential of Se is at most its element's, and wherever it is lower, the vacancy costs less by as much.", "Only the neutral defect was calculated, though in a crystal with a gap a charged one may cost less.", "The values leave out spin–orbit coupling.", "The remaining notes are on the crystal's structure and ground state.", "Without spin–orbit coupling, the gap in r²SCAN+rVV10 of a compound of Pb, Bi or Po can be far wider than the real one, as it is in PbTe and Bi₂Te₃.", "With spin–orbit coupling a gap in r²SCAN+rVV10 is usually too narrow, so it needn't be nearer the real one than the gap without."], "structure": {"cell": {"a": 6.14}, "sites": [["Pb", "4a", 0, 0, 0], ["Se", "4b", 0.5, 0.5, 0.5]], "relaxed_in": "r²SCAN+rVV10", "starting_structure": "a measured one from the Crystallography Open Database"}, "values": {"formation_energy_with_its_atom_put_in_its_element_eV": 2.62, "element_as": "trigonal Se (space group P3_121)", "change_of_net_moment_muB": 0.0}, "ground_state": {"method": "r²SCAN+rVV10", "program": "dft", "energy_above_hull_meV_per_atom": 0, "magnetic_order": "none"}, "notes_on_the_results": {"notes": ["With no atom moved, it would take 2.65 eV in a run without spin, and perhaps less with spin.", "Relaxing moves the nearest atoms: 6 Pb by 0.05 Å inwards on average.", "The crystal's gap in r²SCAN+rVV10 is 0.57 eV, and the vacancy leaves 2.0 electrons in it, about 0.2 eV above the valence band (from −0.1 to 0.5 eV in this cell). In so small a cell, the vacancy's energy can lie 0.5 eV from a lone one's.", "A learned potential (PET-OMat) gave DFT its first guess, and found no other low minimum by pushing the atoms around this vacancy.", "The remaining notes are on the crystal's structure and ground state.", "An estimate puts this formula's other structure higher. It rests on a stored DFT result in the DFT code's r²SCAN+rVV10."]}, "run_times": {"this_property": ["The learned potential PET-OMat, relaxations of a supercell with a vacancy (63 atoms, 1 defect position): 26 s on 16 vCPUs (Intel Xeon).", "r²SCAN+rVV10 relaxation in a fixed cell, 2 runs (2×2×2 k-mesh): 2.9 min (63 atoms, 2 steps) and 4.4 min (64 atoms, 3 steps) on 16 vCPUs (AMD EPYC).", "r²SCAN+rVV10 single point, 4 runs (63 atoms): from 34 s (2×2×2 k-mesh) to 3.6 min (2×2×2 k-mesh, spin-polarised) on 16 vCPUs, summing to 7.0 min.", "r²SCAN+rVV10 single point, 2 runs (2 atoms): 2 s (864 k-points) and 4 s (256 k-points) on 4 vCPUs (Intel Xeon).", "Together these used 3.9 vCPU-hours.", "Its runs, timed or not, include those on the perfect crystal, but not any shared ones behind its element's energy."]}}